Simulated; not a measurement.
{"title": "H₂O breaking the Si–O back bond of (*O)₂Si(OH)₂, with a neighbouring group of the surface as the proton's relay, on α-quartz SiO₂(0001) with 9.7 geminal silanols per nm²", "sort": "cleavage of a back bond", "process": "chemical etching, by neutral molecules or atoms in a vacuum, with no ions, light or solvent", "equation": "(*O)₂Si(OH)₂ + H₂O(g) → (*O)Si(OH)₃ + *OH", "notation": "A star marks an atom that is bound to the rest of the solid, a dot a dangling bond, and (g) one molecule or atom in the gas.", "surface": "α-quartz SiO₂(0001) with 9.7 geminal silanols per nm².", "molecules": ["H₂O, water"], "series": [{"series": "A molecule breaks one of a surface atom's bonds (the proton's relay: a group of the surface; the surface: α-quartz SiO₂(0001) with 9.7 geminal silanols per nm²; the site: 1; the bond: to *O (a back bond); the atom's end groups: (OH)₂; the atom's bonds to the solid: 2)", "what_changes": "the etchant", "here": "H₂O"}, {"series": "A molecule breaks one of a surface atom's bonds (the etchant: H₂O; the surface: α-quartz SiO₂(0001) with 9.7 geminal silanols per nm²; the site: 1; the bond: to *O (a back bond); the atom's end groups: (OH)₂; the atom's bonds to the solid: 2)", "what_changes": "the proton's relay", "here": "a group of the surface"}, {"series": "A molecule breaks one of a surface atom's bonds (the etchant: H₂O; the proton's relay: a group of the surface; the atom's end groups: (OH)₂; the atom's bonds to the solid: 2; the kind of bond: one to the solid)", "what_changes": "the surface and its site", "here": "α-quartz SiO₂(0001) with 9.7 geminal silanols per nm²; site 1; (*O)₂Si(OH)₂; bond to *O (a back bond)"}, {"series": "A molecule breaks one of a surface atom's bonds (the etchant: H₂O; the proton's relay: a group of the surface; the surface: α-quartz SiO₂(0001) with 9.7 geminal silanols per nm²; the site: 1; the atom's end groups at first: (OH)₂; the kind of bond: one to the solid; the earlier steps' gas: H₂O)", "what_changes": "the number of earlier steps on that atom", "here": "0, (*O)₂Si(OH)₂, bond to *O (a back bond)"}], "method": {"slab": "The slab was cut from the bulk crystal, with five planes of Si. Its lowest layers are held at the bulk's places, and their cut bonds are capped with OH. Its top was annealed with the learned potential PET-MAD-S 1.6, and r²SCAN+rVV10 then chose among several forms. For this record DFT relaxed all but the 56 held atoms of the slab's 147 (Si₃₅H₂₈O₈₄), in a periodic cell of 12.88 by 12.88 Å at 120° (1.44 nm²) that is 25 Å high. The cell's sides and the held atoms' places were set beforehand, with our DFT code, another plane-wave PAW code.", "dft": "Plane-wave PAW DFT in VASP 6.6.1, with a cutoff of 500 eV, the Γ point alone, Gaussian smearing of 0.01 eV and a dipole correction. Each gas is one molecule in a box, at the same cutoff. The PAW datasets are VASP's H_GW, O_GW_new and Si, whose projectors are applied in real space on slabs. Structures were converged on r²SCAN+rVV10's own forces, to 0.03 eV/Å unless a doubt says otherwise, by our optimiser, in which a learned potential only chooses the next point. Each energy is then a single point from a fresh start, with its total moment held at a whole number. Where a closed shell on a slab had orbitals that polarise easily, or a narrow gap, a start with opposed moments was tried too, and a triplet if that won, if the gap was narrow or, in r²SCAN+rVV10, if one atom had filled and empty levels close together. A molecule with a small gap was tried at other total moments. Other methods began from r²SCAN+rVV10's moments, and on a slab kept an open shell's total. The lowest state is given, and that search can miss a lower one. The values in HSE06-D3(BJ), rev-vdW-DF2 and RPBE are such single points on r²SCAN+rVV10's structures, and not those methods' own minima or saddles. RPBE has no dispersion term, so can put a state that dispersion binds, as it does a large adsorbed molecule, far too high. Short launches in RPBE start each run, seed its spins, and print the charges of r²SCAN+rVV10's orbitals, which they then hold still. Their energies and forces, of which VASP can warn, aren't used. HSE06's exact exchange is on VASP's coarser grid (PRECFOCK = Fast), which by an estimate puts about 1% of such cases off by 0.02 to 0.05 eV, or over 10% of a small value.", "search": "Paths were searched with the potential PET-MAD (PET-MAD-S 1.6, learned from r²SCAN without spin), with D3(BJ) added. From 4 choices of reacting atoms it relaxed 165 poses with the bonds half made, tried to climb from 15 of them to saddles, and drove the bonds from 16 other starts, and found 27 paths, repeats included. 7 of the lowest paths were then tried in DFT. The record gives one that runs downhill from the gas if there is one, and otherwise the lowest, preferring those without side reactions. Each saddle has a negative curvature in DFT, and was followed down on both sides. A lower path, or another reaction altogether, may exist. Any barrier between the gas and the path's start wasn't searched for in DFT. Beside those counts, a second search from 29 new starts, with another learned potential, offered DFT two further paths. The lowest product was also sought by a second search, from new starts. Products were only sought at the bonds that have a relay nearby.", "clusters": "A value “on a cluster” is the slab's in HSE06-D3(BJ), plus the named method's less HSE06-D3(BJ)'s on H12O6Si3, which is cut from each structure around the reacting atoms, with H on its 7 cut bonds. A gas is its own cluster. Those runs are PySCF's, all-electron and scalar-relativistic (X2C), with density fitting and no counterpoise correction. The functionals are in x2c-TZVPPall with added diffuse functions, and the VV10 and rVV10 terms are evaluated on densities that were converged without them. CCSD(T) is on restricted Hartree–Fock orbitals in x2c-TZVPPall, with a frozen core, and without the empty natural orbitals that MP2 and HSE06 hardly fill. MP2 adds those orbitals and the step to x2c-QZVPPall with diffuse functions, without extrapolating. Whatever the cluster leaves out, such as most of a molecule's binding by dispersion, stays the hybrid's. As a test of the cut, the change from r²SCAN+rVV10 to HSE06-D3(BJ) in the barrier differs by 0.02 eV between cluster and slab, or 1% of that value. In six steps of deposition, ωB97M-V's values on a cluster lay a mean 0.07 eV (6%) from its values on the whole slab in our DFT code, mostly binding more, and 0.19 eV (25%) for one adsorption.", "zero_point_terms": "They are harmonic, from the vibrations of 14 atoms at and around the reacting bonds, with all the others held. DFT's are from central differences of 0.03 Å, which soften the turning of an X–H, so that a free H₂'s or HF's reads up to about 200i cm⁻¹. "}, "known_errors": ["Where 17 saddles from the same search were set against experiments, mostly for small molecules on silicon and metals, r²SCAN+rVV10's energy from the gas was off by 0.38 eV on average (70% of their mean size), and too low in 16. Against seven measured activation energies of eliminations from silanes, halodisilanes and germanes in the gas, r²SCAN+rVV10 with zero-point terms was off by 0.18 eV on average (8%), and missed our mark on the changes between like reactions (0.28 eV off, or about 100% of their mean size). On those molecules ωB97M-V (7%) and CCSD(T) (5%) met our marks. The highest step of one atom's removal didn't predict the measured activation energies of eight whole etches of Si and SiO₂, and missed our mark. Three of those, all by halogens or their atoms, had a stage for which no path to a stable product was found, and the other five were off by 0.8 eV on average (about 80%). These checks, and any counts of repeated searches, are from calculations in our DFT code, another code. The quickest 26 of 28 steps that were searched afresh in both codes had the same sort of outcome, though in one a search found only a part of the path. Their r²SCAN+rVV10 barriers and other energies differed by a mean 0.018 eV (under 2%), and by at most 0.05 eV but for two reaction energies (0.13 and 0.28 eV), whose searches probably found different products. The other 2 weren't compared.", "In a random 44 steps with a whole barrier, a harder search from another seed moved that by a mean 0.04 eV (3%), and lowered no highest saddle by over 0.05 eV, but in two it found only a barrier 0.3 or 0.5 eV (5 or 48%) higher. Of eight with a partial or stray path, it lowered one by 1.05 eV (75% of those barriers' mean). Of 11 with no barrier, it gave a saddle in one. ", "Energies are electronic ones, extrapolated to no smearing, with no zero-point, thermal or entropy terms and no spin–orbit coupling. They hold for this slab and coverage, and the slab's size wasn't varied for this case."], "doubts": ["Some of these results are doubtful; see the notes after them."], "reacting_bonds": {"mechanism_searched": "The reacting Si atom gains OH, and the O atom from which it parts gains H. The proton goes by way of a neighbouring group of the surface, which takes it and gives up one of its own.", "site_and_mechanism": "by a relay", "bonds_to_form": ["Si85–O148", "O134–H149", "O78–H141"], "bonds_to_break": ["O148–H149", "O134–H141", "Si85–O78"]}, "outcome": "One saddle was found on the path.", "values": [{"quantity": "barrier", "definition": "The energy of the saddle less that of the adsorbed complex. The path itself starts 1.17 eV above the latter, and no barrier between those two was calculated.", "eV": {"r²SCAN+rVV10": 1.93, "CCSD(T) on a cluster": 2.18, "HSE06-D3(BJ)": 2.09, "rev-vdW-DF2": 1.92, "RPBE": 2.34, "ωB97M-V on a cluster": 2.13}, "agreement": "The slab's 3 methods with dispersion span 0.17 eV, or 9% of r²SCAN+rVV10's value.", "zero_point_term_to_add_eV": {"r²SCAN+rVV10": -0.09}}, {"quantity": "saddle's energy from the gas", "definition": "The energy of the saddle less that of the reactants apart. It's negative where the saddle lies below the gas's level.", "eV": {"r²SCAN+rVV10": 1.38, "CCSD(T) on a cluster": 1.71, "HSE06-D3(BJ)": 1.56, "rev-vdW-DF2": 1.4, "RPBE": 2.11, "ωB97M-V on a cluster": 1.64}, "agreement": "The slab's 3 methods with dispersion agree on the sign, and span 0.18 eV, or 13% of r²SCAN+rVV10's value. RPBE, without dispersion, has the same sign as r²SCAN+rVV10.", "zero_point_term_to_add_eV": {"r²SCAN+rVV10": 0.0}}, {"quantity": "reverse barrier", "definition": "The energy of the saddle less that of the path's end.", "eV": {"r²SCAN+rVV10": 0.57, "CCSD(T) on a cluster": 0.74, "HSE06-D3(BJ)": 0.61, "rev-vdW-DF2": 0.45, "RPBE": 0.75, "ωB97M-V on a cluster": 0.71}, "agreement": "The slab's 3 methods with dispersion span 0.16 eV, or 28% of r²SCAN+rVV10's value.", "zero_point_term_to_add_eV": {"r²SCAN+rVV10": -0.07}}, {"quantity": "adsorption energy", "definition": "The energy of the adsorbed complex less that of the reactants apart. It's negative where the gas binds, before it reacts. Only places near the reacting sites were searched.", "eV": {"r²SCAN+rVV10": -0.54, "CCSD(T) on a cluster": -0.47, "HSE06-D3(BJ)": -0.52, "rev-vdW-DF2": -0.52, "RPBE": -0.23, "ωB97M-V on a cluster": -0.48}, "agreement": "The slab's 3 methods with dispersion agree on the sign, and span 0.02 eV, or 4% of r²SCAN+rVV10's value. RPBE, without dispersion, has the same sign as r²SCAN+rVV10.", "zero_point_term_to_add_eV": {"r²SCAN+rVV10": 0.09}}, {"quantity": "reaction energy", "definition": "The energy of the path's end less that of the reactants apart. It's negative where the step releases energy. The product is the minimum in which this path ends, and may not be the lowest.", "eV": {"r²SCAN+rVV10": 0.81, "CCSD(T) on a cluster": 0.97, "HSE06-D3(BJ)": 0.95, "rev-vdW-DF2": 0.95, "RPBE": 1.36, "ωB97M-V on a cluster": 0.93}, "agreement": "The slab's 3 methods with dispersion agree on the sign, and span 0.14 eV, or 17% of r²SCAN+rVV10's value. RPBE, without dispersion, has the same sign as r²SCAN+rVV10.", "zero_point_term_to_add_eV": {"r²SCAN+rVV10": 0.07}}, {"quantity": "reaction energy to the lowest product found", "definition": "The same equation's energy, to the lowest product of a separate search over sites and conformers, which a learned potential proposed and DFT relaxed. No path to that product was calculated. This case's series take this value. Its route or site: by a relay. In it O77 is bonded to H145 and Si70; Si85 is bonded to O140, O120, O148 and O78; O138 is bonded to H149 and Si90; H145 is bonded to O77; O148 is bonded to H150 and Si85; H149 is bonded to O138.", "eV": {"r²SCAN+rVV10": 0.04, "HSE06-D3(BJ)": 0.19, "rev-vdW-DF2": 0.15, "RPBE": 0.5}, "agreement": "The slab's 3 methods with dispersion agree on the sign, and span 0.15 eV. RPBE, without dispersion, has the same sign as r²SCAN+rVV10."}], "rate_constants": {"about": "log₁₀ of rates in s⁻¹ over one saddle at one site, by harmonic transition-state theory. Each takes its method's energies, and r²SCAN+rVV10's quantum vibrations of the atoms that the zero-point terms cover, with those under 50 cm⁻¹ raised to that. The spread is that of the methods with dispersion. It isn't the whole error, since tunnelling, other paths, anharmonic motion and the other atoms' entropy are left out. None is given where a barrier is too low for the theory, or from a molecule that the method binds by under 3kT. They haven't been checked against measurements, and aren't rates of growth or etching.", "tables": [{"of": "From the gas over the saddle. It's for a free site and an ideal gas at 1 Torr, and holds while adsorbed molecules mostly desorb again. None is given where they would mostly fill the site.", "rates": [{"celsius": 25, "log10_per_second": {"r²SCAN+rVV10": -21.2, "CCSD(T) on a cluster": -26.8, "HSE06-D3(BJ)": -24.3, "rev-vdW-DF2": -21.5, "RPBE": -33.5, "ωB97M-V on a cluster": -25.6}, "spread_in_decades": 5.6}, {"celsius": 250, "log10_per_second": {"r²SCAN+rVV10": -11.6, "CCSD(T) on a cluster": -14.8, "HSE06-D3(BJ)": -13.3, "rev-vdW-DF2": -11.8, "RPBE": -18.6, "ωB97M-V on a cluster": -14.1}, "spread_in_decades": 3.2}, {"celsius": 600, "log10_per_second": {"r²SCAN+rVV10": -6.4, "CCSD(T) on a cluster": -8.3, "HSE06-D3(BJ)": -7.4, "rev-vdW-DF2": -6.5, "RPBE": -10.6, "ωB97M-V on a cluster": -7.9}, "spread_in_decades": 1.9}]}, {"of": "From the adsorbed complex over the saddle. The molecule can desorb instead, so this doesn't rank gases by how readily they react.", "rates": [{"celsius": 25, "log10_per_second": {"r²SCAN+rVV10": -19.3, "CCSD(T) on a cluster": -23.5, "HSE06-D3(BJ)": -21.9, "rev-vdW-DF2": -19.1, "RPBE": -26.3, "ωB97M-V on a cluster": -22.6}, "spread_in_decades": 4.4}, {"celsius": 250, "log10_per_second": {"r²SCAN+rVV10": -6.1, "CCSD(T) on a cluster": -8.6, "HSE06-D3(BJ)": -7.6, "rev-vdW-DF2": -6.0, "RPBE": -10.1, "ωB97M-V on a cluster": -8.0}, "spread_in_decades": 2.6}, {"celsius": 600, "log10_per_second": {"r²SCAN+rVV10": 0.9, "CCSD(T) on a cluster": -0.6, "HSE06-D3(BJ)": -0.1, "rev-vdW-DF2": 0.9, "RPBE": null, "ωB97M-V on a cluster": -0.3}, "spread_in_decades": 1.5}]}, {"of": "Backwards from the path's end over the saddle.", "rates": [{"celsius": 25, "log10_per_second": {"r²SCAN+rVV10": 3.4, "CCSD(T) on a cluster": 0.5, "HSE06-D3(BJ)": 2.7, "rev-vdW-DF2": 5.5, "RPBE": 0.4, "ωB97M-V on a cluster": 1.1}, "spread_in_decades": 5.0}, {"celsius": 250, "log10_per_second": {"r²SCAN+rVV10": 6.7, "CCSD(T) on a cluster": 5.0, "HSE06-D3(BJ)": 6.3, "rev-vdW-DF2": 7.9, "RPBE": 5.0, "ωB97M-V on a cluster": 5.3}, "spread_in_decades": 2.9}, {"celsius": 600, "log10_per_second": {"r²SCAN+rVV10": 8.3, "CCSD(T) on a cluster": 7.4, "HSE06-D3(BJ)": 8.1, "rev-vdW-DF2": 9.1, "RPBE": 7.3, "ωB97M-V on a cluster": 7.5}, "spread_in_decades": 1.7}]}]}, "states": {"about": "All of these are r²SCAN+rVV10's, unless a key names another method. An atom's number is its place in the cell, and a bonded neighbour is any atom within about 1.3 times the sum of the covalent radii, which at a saddle can be a mere contact. Energies count from the surface before the step, with any arriving gas far away. An imaginary wavenumber is from DFT's curvature along a direction that the optimiser's model gave, so its size is roughly a lower limit. Stiff vibrations are the harmonic ones above 1300 cm⁻¹, of the atoms around the reacting bonds alone. A slab's gap and edges are those of the whole thin slab at its k-points, surface states and underside included, so they aren't the material's own. Where a molecule has no bound empty level, its LUMO is a state of its box. The dipole is the whole cell's, and is positive where its positive end is on top. Bader's charges are from VASP's smooth valence density, in basins that critic2 found, and in tests lay up to 0.23 e from those of our DFT code (about 6% of Si's, and 10% of H's). ", "in_order": [{"state": "the surface before the step", "is": "a minimum", "lengths_Å": {"O78–H141": 2.89, "O134–H141": 0.98, "Si85–O78": 1.62}, "stiff_vibrations_per_cm": [3420, 3433, 3577], "bonded_neighbours_Å": {"O78": "Si66 1.62, Si85 1.62", "Si85": "O140 1.62, O78 1.62, O77 1.62, O120 1.64", "O134": "H141 0.98, Si86 1.62", "H141": "O134 0.98"}, "bader_charges_e": {"O78": -1.63, "Si85": 3.24, "O134": -1.51, "H141": 0.71}, "gap_eV": {"r²SCAN+rVV10": 6.46, "HSE06-D3(BJ)": 7.64}, "band_edges_from_the_vacuum_eV": {"r²SCAN+rVV10": {"highest_filled": -8.38, "lowest_empty": -1.92}, "HSE06-D3(BJ)": {"highest_filled": -9.3, "lowest_empty": -1.66}}, "dipole_e_Å": -0.07, "angles_deg": {"Si85–O78–Si66": 138}}, {"state": "the arriving gas", "is": "a molecule of H₂O", "lengths_Å": {"O148–H149": 0.96}, "stiff_vibrations_per_cm": [1629, 3778, 3882], "bonded_neighbours_Å": {"O148": "H149 0.96, H150 0.96", "H149": "O148 0.96"}, "bader_charges_e": {"O148": -1.25, "H149": 0.62}, "homo_lumo_gap_eV": {"r²SCAN+rVV10": 7.19, "HSE06-D3(BJ)": 7.95}}, {"state": "the adsorbed complex", "is": "a minimum off the path, the lowest that was found with the gas whole, which may lie at another site", "energy_eV": -0.54, "lengths_Å": {"O148–H149": 0.98, "O148–H127": 1.6, "H149–O138": 1.74}, "stiff_vibrations_per_cm": [1622, 3034, 3248, 3411, 3443, 3845], "bonded_neighbours_Å": {"H127": "O120 1.00", "O138": "H145 0.98, Si90 1.62", "O148": "H150 0.96, H149 0.98", "H149": "O148 0.98"}, "bader_charges_e": {"H127": 0.7, "O138": -1.53, "O148": -1.3, "H149": 0.68, "sum over the atoms from the gas": 0.02}, "gap_eV": {"r²SCAN+rVV10": 6.42, "HSE06-D3(BJ)": 7.6}, "dipole_e_Å": 0.22}, {"state": "the path's start", "is": "a minimum", "energy_eV": 0.62, "lengths_Å": {"Si85–O148": 1.93, "O134–H149": 1.62, "O78–H141": 3.02, "O148–H149": 0.99, "O134–H141": 0.97, "Si85–O78": 1.66}}, {"state": "the saddle", "is": "a saddle", "energy_eV": 1.38, "lengths_Å": {"Si85–O148": 1.75, "O134–H149": 1.32, "O78–H141": 1.14, "O148–H149": 1.1, "O134–H141": 1.32, "Si85–O78": 1.93}, "angles_deg": {"H149–O148–Si85": 124, "O78–Si85–O148": 83, "O148–H149–O134": 158, "H141–O134–H149": 76, "O134–H141–O78": 168, "Si85–O78–H141": 109}, "imaginary_wavenumber_per_cm": 571, "stiff_vibrations_per_cm": [1521, 1808, 1867, 3448, 3728, 3760], "bonded_neighbours_Å": {"O78": "H141 1.14, Si66 1.67, Si85 1.93", "Si85": "O77 1.65, O120 1.67, O140 1.68, O148 1.75, O78 1.93", "O134": "Si86 1.62", "H141": "O78 1.14", "O148": "H150 0.98, H149 1.10, Si85 1.75", "H149": "O148 1.10"}, "bader_charges_e": {"O78": -1.54, "Si85": 3.24, "O134": -1.49, "H141": 0.66, "O148": -1.45, "H149": 0.69, "sum over the atoms from the gas": -0.04}, "gap_eV": {"r²SCAN+rVV10": 5.69, "HSE06-D3(BJ)": 6.91}, "dipole_e_Å": -0.07}, {"state": "the path's end", "is": "a minimum", "energy_eV": 0.81, "lengths_Å": {"Si85–O148": 1.65, "O134–H149": 0.98, "O78–H141": 0.97, "O148–H149": 1.76, "O134–H141": 2.1, "Si85–O78": 2.91}, "stiff_vibrations_per_cm": [3449, 3600, 3693, 3741, 3817], "bonded_neighbours_Å": {"O78": "H141 0.97, Si66 1.63", "Si85": "O120 1.63, O77 1.64, O140 1.65, O148 1.65", "O134": "H149 0.98, Si86 1.63", "H141": "O78 0.97", "O148": "H150 0.98, Si85 1.65", "H149": "O134 0.98"}, "bader_charges_e": {"O78": -1.46, "Si85": 3.22, "O134": -1.53, "H141": 0.66, "O148": -1.47, "H149": 0.72, "sum over the atoms from the gas": -0.07}, "gap_eV": {"r²SCAN+rVV10": 6.34, "HSE06-D3(BJ)": 7.54}, "dipole_e_Å": -0.01}]}, "structures": {"about": "Positions in Å of the reacting groups and the atoms that hold them, with the vacuum along +z. The minima and saddles are r²SCAN+rVV10's. The slab is periodic in its plane, so two bonded atoms may be printed a cell apart.", "the path's start": "Si66 4.18 1.03 12.53; O77 1.72 -1.25 13.06; O78 3.74 0.33 13.91; Si85 2.57 -0.76 14.38; Si86 1.55 4.22 14.31; O120 1.98 -0.90 15.93; O134 2.22 3.01 15.19; O140 3.72 -2.01 14.54; H141 3.19 3.00 15.20; O148 1.33 0.73 14.36; H149 1.64 1.53 14.85; H150 0.48 0.43 14.73", "the saddle": "Si66 4.15 1.04 12.53; O77 1.58 -1.05 13.10; O78 3.36 0.59 13.93; Si85 2.28 -0.87 14.58; Si86 1.61 3.94 14.23; O120 1.46 -1.88 15.62; O134 2.24 2.57 14.80; O140 3.77 -1.62 14.76; H141 2.91 1.57 14.26; O148 1.43 0.42 15.41; H149 1.60 1.49 15.21; H150 0.50 0.14 15.57", "the path's end": "Si66 4.25 1.13 12.46; O77 1.45 -1.26 13.41; O78 3.87 0.42 13.87; Si85 1.82 -1.30 15.00; Si86 1.52 4.01 14.28; O120 0.87 -2.22 15.94; O134 2.25 2.72 14.97; O140 3.37 -1.80 15.23; H141 3.25 0.97 14.38; O148 1.51 0.22 15.58; H149 1.78 1.93 15.31; H150 0.54 0.25 15.71"}, "notes_on_the_results": {"doubts": ["The path's start lies 1.17 eV above the adsorbed complex. No path up to it was converged, so a higher saddle may lie there."]}, "run_times": ["search for the lowest product with the learned potential PET-MAD and D3(BJ), 2 runs (150 atoms): 759 to 929 s each on 16 vCPUs (AMD EPYC).", "search for the step's paths with the learned potential PET-MAD and D3(BJ) (150 atoms): 6,364 s on 16 vCPUs (AMD EPYC).", "starts for a second search with the learned potential PET-MAD and D3(BJ) (150 atoms): 556 s on 8 vCPUs (AMD EPYC).", "searches for saddles and their ends with a learned potential, and not DFT (150 atoms): 88 s on one shared H100.", "single points on a second search's paths with the learned potential PET-MAD and D3(BJ) (150 atoms): 201 s on 4 vCPUs (AMD EPYC).", "first guesses at the step's saddles with the learned potential PET-MAD and D3(BJ) (150 atoms): 657 s on 16 vCPUs (AMD EPYC).", "relaxations with a learned potential, and not DFT (150 atoms): 41 s on one shared H100.", "checks of the proposed structures with the learned potential PET-MAD and D3(BJ) (150 atoms): 23 s on 8 vCPUs (AMD EPYC).", "single points of a molecule or a capped cluster in HSE06-D3(BJ), ωB97M-V, r²SCAN+rVV10, in a triple-zeta basis, in PySCF, 5 runs (3 to 21 atoms): 12 to 202 s each on 8 vCPUs (AMD EPYC).", "CCSD(T) of a molecule or a capped cluster in a triple-zeta basis, with MP2 in a quadruple-zeta one, in PySCF, 4 runs (18 to 21 atoms): 640 to 1,440 s each on 16 vCPUs (AMD EPYC, Intel Xeon).", "CCSD(T) of a molecule or a capped cluster in a triple-zeta basis, with MP2 in a quadruple-zeta one, in PySCF (3 atoms): 6 s on 8 vCPUs (AMD EPYC)."]}